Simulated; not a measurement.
{"formula": "Sr2La2Cr3MoO12", "space_group": "C2/m", "property": "surface energy and band edges", "of": {"face": "(0 0 1)", "termination": "half a plane of Cr, with O at 0.84 Å beneath it as cut"}, "method": {"name": "r²SCAN+U (U = 1 eV on Cr and 2.7 eV on Mo) on a slab, with HSE06 for the band edges that are marked so", "program": "dft", "known_error": "Magnets with a gap are untested, and on ten faces of other crystals ionisation energies were on average 0.8 eV too low in r²SCAN and 0.4 eV off in HSE06, and up to 1.7 and 1.1 too low. No slab in those tests had a U."}, "notes": ["The slab was started in the crystal's magnetic order, and no other was tried at the face.", "The moments are sizes, for each element's outermost atoms, however deep those lie. Each is within a sphere whose radius is about 0.4 of its atom's shortest bond, so a change in that bond at the face changes the value by that alone.", "The cut leaves half of one plane on each side, and a face that ends in a whole plane can have very different values.", "The cut breaks 22.8 La–O (2.41 to 2.85 Å) and 11.4 Cr–O (1.97 to 1.98 Å) bonds per nm², for the two new faces together.", "In the slab's middle, the orbitals that have a U started from the crystal's own filling. Near its faces they went on from a thinner slab's, which had started from that too. The free atoms were slightly shaken. The outer ions' other fillings weren't searched, and one may lie lower.", "The slab is bare and stoichiometric. A learned potential (PET-OMat) chose its cut and starting positions, from which r²SCAN+U relaxed it, with its middle held. A reconstruction may have been missed.", "The remaining notes are on the crystal's structure and ground state.", "The gap in r²SCAN+U may be too narrow, but a U on Mo or W can also open a gap in a crystal that is really a metal.", "r²SCAN+U can choose the wrong magnetic order, or give one to a crystal that really has none."], "caution": "Some of these results are doubtful; see the notes after them.", "values": {"surface_energy_J_per_m2": 2.09, "ionisation_energy_eV": 3.41, "electron_affinity_eV": 2.38, "ionisation_energy_hse06_eV": 3.39, "electron_affinity_hse06_eV": 1.97, "gap_at_face_eV": 1.03, "tensile_surface_stress_averaged_over_directions_N_per_m": -0.6, "outer_atoms_move_out_from_slab_middle_A": {"Cr": -0.42}, "moment_within_spheres_of_topmost_atoms_μB": {"Cr": 1.99, "Mo": 0.46}, "their_moment_within_spheres_in_the_crystal_μB": {"Cr": 2.36, "Mo": 0.47}}, "structure": {"cell": {"a": 9.51, "b": 5.531, "c": 9.539, "beta": 108.16}, "sites": [["Sr", "4i", 0.1213, 0, 0.3649], ["La", "4i", 0.3765, 0, 0.1199], ["Cr", "2a", 0, 0, 0], ["Cr", "4i", 0.2516, 0, 0.7529], ["Mo", "2d", 0, 0.5, 0.5], ["O", "4i", 0.1584, 0, 0.9074], ["O", "4i", 0.352, 0, 0.5952], ["O", "8j", 0.1059, 0.2566, 0.1371], ["O", "8j", 0.1128, 0.2545, 0.6454]], "relaxed_in": "r²SCAN+U (U = 1 eV on Cr and 2.7 eV on Mo)", "starting_structure": "a calculated one from the Materials Project", "slab": {"atoms": 120, "thickness_A": 27.2, "surface_cell": {"a": 5.5, "b": 9.56, "gamma": 89.6}}}, "ground_state": {"method": "r²SCAN+U", "program": "dft", "energy_above_hull_meV_per_atom": 6, "magnetic_order": "ferrimagnetic"}, "notes_on_the_results": {"notes": ["In HSE06 the crystal and the slab may have their open shells in different states, so its band edges are less sure.", "Another cut of this face, which the learned potential puts about as low or lower, wasn't calculated to the end or failed a check."]}, "run_times": {"this_property": ["The learned potential PET-OMat, first guess at the structure, which DFT may not use (20 atoms): 11 s on 4 vCPUs (AMD EPYC).", "The learned potential PET-OMat, screening and relaxations of candidate slabs, 3 runs (at most 96 atoms): from 1.9 min (1 face) to 5.2 min (15 faces) on 16 vCPUs, summing to 10 min.", "r²SCAN+U relaxation in a fixed cell, 12 runs (spin-polarised): from 41 s (20 atoms, 72 k-points, 6 steps) to 11 min (120 atoms, 8 k-points, cell with vacuum, 7 steps) on 16 vCPUs (AMD EPYC), summing to 52 min.", "r²SCAN+U relaxation in a fixed cell (100 atoms, 28 k-points, spin-polarised, cell with vacuum, 10 steps): 20 min on 32 vCPUs (AMD EPYC).", "r²SCAN+U single point, 22 runs (spin-polarised): from 19 s (20 atoms, 72 k-points) to 22 min (120 atoms, 12 k-points, cell with vacuum) on 16 vCPUs, summing to 1.7 h.", "r²SCAN+U single point (20 atoms, 48 k-points, spin-polarised): 24 s on 4 vCPUs (AMD EPYC).", "r²SCAN+U single point, 4 runs (60 k-points, spin-polarised, cell with vacuum): from 11 min to 70 min (both of those: 100 atoms) on 32 vCPUs, summing to 2.6 h.", "r²SCAN+U single point with band energies, 2 runs (120 atoms, 12 k-points, bands at 22 k-points, spin-polarised, cell with vacuum): 11 to 13 min each on 16 vCPUs (AMD EPYC).", "r²SCAN+U single point with band energies (20 atoms, 36 k-points, bands at 1 k-point, spin-polarised): 20 s on 4 vCPUs (AMD EPYC).", "HSE06 single point with band energies, 2 runs (20 atoms, 36 k-points, bands at 2 k-points, spin-polarised): 61 to 63 s each on 16 vCPUs (AMD EPYC).", "PBEsol+U single point, 2 runs (20 atoms, 15 k-points, spin-polarised): 10 to 15 s each on 4 vCPUs (AMD EPYC).", "PBEsol+U search for the lowest filling of the orbitals (20 atoms, 15 k-points, spin-polarised, light settings): 93 s on 4 vCPUs (AMD EPYC).", "HSE06 single point, 2 runs (80 atoms, 6 k-points, spin-polarised, cell with vacuum): 2.3 to 3.7 h each on 32 vCPUs (Intel Xeon).", "HSE06 single point, unfinished (60 atoms, 12 k-points, spin-polarised, cell with vacuum): 10 h on 16 vCPUs (AMD EPYC).", "Together these used 499 vCPU-hours.", "These runs were for 6 cuts of its faces together."]}}